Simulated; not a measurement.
{"formula": "Rb2CrH5", "space_group": "P4/mmm", "property": "magnetic ordering temperature, exchange couplings and magnons", "method": {"name": "r²SCAN linear response, with a classical Monte Carlo", "program": "The DFT code and UppASD 6.0.2"}, "notes": ["The spins are turned slightly, with all the electrons free to relax, and the energy is mapped on E = −Σ J e·e over pairs of unit vectors, so a positive J favours parallel spins.", "The magnons are from linear spin-wave theory without anisotropy.", "The Curie–Weiss temperature is much rougher than an ordering temperature, and can have the wrong sign where couplings compete.", "A coupling's neighbours are the number of such pairs that an atom of its first site has, on average.", "With the same couplings, quantum spins S would have mean-field and Curie–Weiss temperatures (S + 1)/S times as large as these classical ones.", "The remaining notes are on the crystal's structure and ground state.", "r²SCAN can choose the wrong magnetic order, or give one to a crystal that really has none."], "caution": "Some of these results are doubtful; see the notes after them.", "structure": {"cell": {"a": 6.297, "c": 3.646}, "sites": [["Rb", "2e", 0, 0.5, 0.5], ["Cr", "1a", 0, 0, 0], ["H", "1b", 0, 0, 0.5], ["H", "4j", 0.1951, 0.1951, 0]], "relaxed_in": "r²SCAN", "starting_structure": "a calculated one, made by putting other elements into a structure from the Materials Project or the Crystallography Open Database and relaxing it with the learned potential PET-OMat"}, "values": {"neel_temperature_K": null, "mean_field_temperature_K": 185, "curie_weiss_temperature_K": -203, "model_keeps_the_order": true, "magnon_bandwidth_meV": 31, "fastest_magnon_speed_km_per_s": 17, "slowest_magnon_speed_km_per_s": 2.1, "mean_spins_with_what_they_induce_μB": {"Cr": 3.04}, "chief_couplings": [{"pair": "Cr–Cr", "distance_Å": 3.65, "neighbours": 2, "spins": "opposed", "J_meV": -24.6}, {"pair": "Cr–Cr", "distance_Å": 7.28, "neighbours": 8, "spins": "opposed", "J_meV": -0.11}, {"pair": "Cr–Cr", "distance_Å": 7.29, "neighbours": 2, "spins": "parallel", "J_meV": -0.9}]}, "ground_state": {"method": "r²SCAN", "program": "dft", "energy_above_hull_meV_per_atom": 12, "magnetic_order": "antiferromagnetic"}, "notes_on_the_results": {"notes": ["In this calculation it is an insulator.", "All of one atom's couplings add up to: Cr +47.8 meV. In such a sum each counts as positive where it favours this order. The model fades them out between 7 and 14 Å, and each sum is of the faded ones, though the chief couplings are given whole. In the model, parallel spins lie 50 meV per spin above this order, with the structure held.", "In the model this order is stable against every small turn, so no spiral, canting or other order lies lower.", "In a classical Monte Carlo (UppASD) it orders at 24 K, against 185 K in mean field. Its couplings of over a twentieth of the strongest join the spins only into chains. The Monte Carlo's figure then rests on what little holds the order together, and on the shape of the sample that was simulated, so it isn't given as a value. Whether and where the real crystal orders would also depend on quantum fluctuations and on the anisotropy, which is left out.", "The response is on a k-mesh of 64 points, with a smearing of 0.05 eV.", "For Cr, Mn, Fe and Ni, r²SCAN's couplings are usually too strong (judging by Alaei et al., arXiv:2504.15764). Classical spins order too low, which partly hides that in the temperature.", "The remaining notes are on the crystal's structure and ground state.", "Without a U, the gap in r²SCAN of a compound with moments on an open d shell can be several times too narrow."]}, "run_times": {"this_property": ["r²SCAN single point (16 atoms, 54 k-points, spin-polarised, light settings): 10 s on 4 vCPUs (Intel Xeon).", "r²SCAN single point with exchange couplings (16 atoms, 64 k-points, spin-polarised): 1.7 min on 16 vCPUs (Intel Xeon).", "UppASD, classical Heisenberg Monte Carlo temperature scan with the model's ground state and spin waves (2 spins and 66 couplings per cell, supercells of some thousands of spins): 85 s on 2 vCPUs (AMD EPYC).", "Together these used 31 vCPU-minutes."]}}